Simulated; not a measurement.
{"formula": "Sc2FeNiGa4", "space_group": "Amm2", "property": "Bader charges", "method": {"name": "r²SCAN, with Bader's analysis of the density", "program": "our DFT code", "known_error": "In our tests on over 100 crystals, our DFT code's and VASP's mean charges of an element differed by 0.01 e in the median, and by about 0.3 e at most, in perchlorates, where our DFT code's match a calculation with all the electrons."}, "notes": ["Sites are numbered by element in the order of the structure's list, and are given only where an element's atoms differ by 0.05 e or more.", "A Bader charge is not an oxidation state: in a salt it's usually smaller, and in an alloy it also counts how the atoms share the space.", "Our own script averages the atoms' charges, and gives any maximum of the density on a bond between two like atoms of a non-metal or metalloid to those atoms.", "Electrons between the atoms, as in an electride, count as an atom's unless the density has a maximum there.", "The remaining notes are on the crystal's structure and ground state.", "r²SCAN puts the magnetic metals Cr, Fe and Co too low in energy beside many of their compounds, so one that has been made can seem unstable, most of all where that element is among its competing phases.", "r²SCAN can give a metal moments that are too large, or that the real one lacks, and can choose the wrong order."], "caution": "The crystal's structure or ground state is in some doubt; see the notes after the results.", "structure": {"cell": {"a": 6.418, "b": 4.03, "c": 9.706}, "sites": [["Sc", "2a", 0, 0, 0], ["Sc", "2b", 0.5, 0, 0.1545], ["Fe", "2a", 0, 0, 0.2877], ["Ni", "2b", 0.5, 0, 0.8727], ["Ga", "4c", 0.2039, 0, 0.7139], ["Ga", "4c", 0.3039, 0, 0.4453]], "relaxed_in": "r²SCAN", "starting_structure": "a calculated one from the Open Quantum Materials Database"}, "values": {"mean_charges_e": {"Sc": 1.54, "Fe": -0.5, "Ni": -0.84, "Ga": -0.44}, "charges_of_unlike_sites_e": {"Ga1": -0.48, "Ga2": -0.39}, "mean_basin_volumes_Å3": {"Sc": 11.4, "Fe": 15.7, "Ni": 15.8, "Ga": 17.8}}, "ground_state": {"method": "r²SCAN", "program": "our DFT code", "energy_above_hull_meV_per_atom": 82, "magnetic_order": "ferromagnetic", "kind_of_order_is_decided_in_this_method": false}, "notes_on_the_results": {"notes": ["The remaining notes are on the crystal's structure and ground state.", "The magnetic order is undecided, since the lowest states are too close to rank with confidence."]}, "run_times": {"this_property": ["Our DFT code, r²SCAN single point with Bader charges (8 atoms, 1,152 k-points, spin-polarised): 94 s on 16 vCPUs (AMD EPYC)."]}}